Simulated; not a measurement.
{"formula": "Ba3P4O13", "space_group": "P-1", "property": "large polarons", "method": {"name": "r²SCAN, by Fröhlich's model and Feynman's solution of it, from the band masses, the Born charges and the vibrations at Γ", "program": "dft", "known_error": "In our tests on six simple semiconductors and halides, the electrons' coupling lay within 20% of the value that follows from measurements in five (listed by Devreese, arXiv:cond-mat/0004497) and was half of it in CuCl (whose measured phonon we took from memory), and holes, edges of d or f bands and compounds of Pb, Bi or Po weren't tested."}, "notes": ["Masses are in electron masses, at the polar phonons' energy from each band edge, and α is the Fröhlich coupling. The model leaves out short-range forces, which can trap a carrier whatever its α.", "The remaining notes are on the crystal's structure and ground state.", "The gap in r²SCAN is typically 20 to 30% too narrow, by our tests."], "caution": "Some of these results are doubtful; see the notes after them.", "structure": {"cell": {"a": 7.592, "b": 8.655, "c": 10.611, "alpha": 108.08, "beta": 104.58, "gamma": 102.47}, "sites": [["Ba", "1a", 0, 0, 0], ["Ba", "1f", 0.5, 0, 0.5], ["Ba", "2i", 0.1327, 0.221, 0.7287], ["Ba", "2i", 0.3492, 0.7695, 0.7707], ["P", "2i", 0.1626, 0.5413, 0.366], ["P", "2i", 0.1741, 0.2047, 0.3641], ["P", "2i", 0.3418, 0.8191, 0.1453], ["P", "2i", 0.3481, 0.4802, 0.1355], ["O", "2i", 0.0314, 0.8847, 0.7408], ["O", "2i", 0.0383, 0.5155, 0.7338], ["O", "2i", 0.1925, 0.4091, 0.439], ["O", "2i", 0.2021, 0.8363, 0.224], ["O", "2i", 0.2051, 0.1439, 0.4851], ["O", "2i", 0.2153, 0.3074, 0.0318], ["O", "2i", 0.2303, 0.715, 0.483], ["O", "2i", 0.3011, 0.6136, 0.0688], ["O", "2i", 0.3112, 0.5418, 0.283], ["O", "2i", 0.3114, 0.8841, 0.0267], ["O", "2i", 0.3245, 0.2027, 0.2947], ["O", "2i", 0.4421, 0.4983, 0.8221], ["O", "2i", 0.4489, 0.1035, 0.7558]], "relaxed_in": "r²SCAN", "starting_structure": "a measured one from the Crystallography Open Database"}, "values": {"electron_frohlich_coupling": null, "electron_polaron_binding_meV": null, "electron_polaron_mass_m_e": null, "hole_frohlich_coupling": null, "hole_polaron_binding_meV": null, "hole_polaron_mass_m_e": null, "mean_longitudinal_polar_phonon_meV": null}, "ground_state": {"method": "r²SCAN", "program": "dft", "energy_above_hull_meV_per_atom": 1, "magnetic_order": "none"}, "notes_on_the_results": {"notes": ["A polar vibration is so soft that the coupling depends on small errors in the forces. The lowest polar one lies at 29 cm⁻¹, and its kinetic energy is 53% Ba and 44% O. Adding (2.5 meV)² to the square of each vibration's energy changes the coupling by more than our limit of 8%.", "ε∞ is 2.66 and ε₀ is 10.9, and 1/ε∞ − 1/ε₀, as a mean over directions, is 0.277. The longitudinal polar modes that screen most lie between 6 and 147 meV. One mean stands for them only roughly. Of all this, only ε∞ counts as a value.", "Electrons, at Γ: the conductivity mass is 0.51, and α uses ⟨√m⟩² = 0.51. Summed over the polar modes, α is 4.47, and with a mean phonon of 35 meV the length √(ħ/2mω) is 14.7 Å. The polaron is bound by 166 meV, and its mass is 1.6. None of these numbers for the electrons counts as a value, since they rest on that soft vibration.", "Holes, at Γ: the conductivity mass is 9.0, and α uses ⟨√m⟩² = 13. Summed over the polar modes, α is 22.35, and with a mean phonon of 36 meV the length √(ħ/2mω) is 2.8 Å. The polaron is bound by 1980 meV, and its mass is 360000. With the band's anisotropy, the coupling is taken to add to the polaron's mass as α = 37.83 would in a round band. By direction and band, the masses run from about 3.1 to 46 or more, so one mass stands for them only roughly. The polaron's binding and mass are unsure, since so strongly coupled a carrier may well trap itself and hop, which a large polaron's model doesn't describe. None of these numbers for the holes counts as a value, since they rest on that soft vibration."]}, "run_times": {"this_property": ["r²SCAN DFPT Γ-point phonons, permittivity and Born charges with their ground state (40 atoms, 18 k-points, further k-points of its own for the field's response): 2.6 min on 16 vCPUs (AMD EPYC).", "r²SCAN single point with band energies (40 atoms, 18 k-points, bands at 189 k-points): 64 s on 16 vCPUs (AMD EPYC).", "Together these used 59 vCPU-minutes."]}}